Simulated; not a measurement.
{"formula": "Ti6Ir7Al16", "space_group": "Fm-3m", "property": "plasma frequency and Fermi velocity", "method": {"name": "r²SCAN", "program": "The DFT code and BoltzTraP2 26.3.1", "known_error": "In our tests on 28 metals, its plasma frequencies missed the measured ones by 13% in the median and were mostly too high, most of all in the magnets Fe and FeSn, at 1.7 and 2.6 times the measured."}, "notes": ["BoltzTraP2 interpolated the bands from 2456 irreducible k-points. The sums over the Fermi surface are at 300 K, without spin–orbit coupling. The plasma frequency is Drude's, unscreened. All electrons are taken to have one mean free path λ, which isn't calculated. Correlations that make electrons heavier are left out."], "structure": {"cell": {"a": 12.08}, "sites": [["Ti", "24e", 0.3226, 0, 0], ["Ir", "4a", 0, 0, 0], ["Ir", "24d", 0, 0.25, 0.25], ["Al", "32f", 0.1203, 0.1203, 0.1203], ["Al", "32f", 0.3417, 0.3417, 0.3417]], "relaxed_in": "r²SCAN", "starting_structure": "a calculated one from the Materials Project"}, "values": {"plasma_frequency_eV": 2.48, "rms_fermi_velocity_1e5_m_per_s": 2.49, "resistivity_times_mean_free_path_1e-16_ohm_m2": 21.5}, "ground_state": {"method": "r²SCAN", "program": "dft", "energy_above_hull_meV_per_atom": 33, "magnetic_order": "none"}, "notes_on_the_results": {"notes": ["On their own k-mesh, these sums have 0.58 states per eV and atom at the Fermi level."]}, "run_times": {"this_property": ["r²SCAN single point with band energies, 17 runs (29 atoms, 5×5×5 k-mesh): from 7 s (bands at 16 k-points) to 85 s (bands at 448 k-points) on 16 vCPUs (AMD EPYC), summing to 12 min.", "BoltzTraP2, band interpolation and Boltzmann transport, 7 runs (29 atoms, 11 bands): from 3 s (16 irreducible k-points) to 98 s (2,456 irreducible k-points) on 4 vCPUs (AMD EPYC), summing to 2.5 min.", "Together these used 3.4 vCPU-hours."]}}